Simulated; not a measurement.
{"formula": "Cs2AuHgCl", "space_group": "P4/nmm", "property": "orbital make-up of the electronic states", "method": {"name": "r²SCAN+rVV10, with Löwdin's projections of the states", "program": "our DFT code", "known_error": "In our tests on 61 crystals, our DFT code and VASP agreed within 0.05 eV on a centre and 1 point on a share nine times in ten, but another choice of orbitals often changes a share by 10 to 60% of itself, and typically moves a centre by 0.1 eV, or by 0.3 for an early metal's d and 0.7 for a metal's p."}, "notes": ["Our DFT code projects the states on free atoms' orbitals, made orthogonal by Löwdin's method, and our own script averages over energy, so counts and shares are approximate.", "A shell's centre is the mean energy of the middle 80% of its filled states, over all its element's atoms, and its marks are the means around their 10% and 90% points. Its count includes its share of the bonds, so a formally empty shell has one too.", "Energies are from the valence-band top, and states are counted down to −12 eV, or −17 for Cs 5p, Hg 5d and Cl 3p. A shell may have gaps between its marks, so its centre is a mean and needn't be a level. Weight in a distant band can pull a mark far out, and the centre too.", "The shares of the highest filled and the lowest empty state are means over any states that are degenerate with them. Those within 0.3 eV can differ, since a flatter band nearby can outweigh that state.", "The empty d shell of Cs isn't projected on, so the other atoms' shares take in part of that weight.", "These states are calculated without spin–orbit coupling, which would split Au 5d, Cs 5p and Hg 5d.", "The remaining notes are on the crystal's structure and ground state.", "Without spin–orbit coupling, a narrow gap in r²SCAN+rVV10 of a compound of Sb, Te, Hg or Tl can be too wide as well as too narrow.", "With spin–orbit coupling a gap in r²SCAN+rVV10 is usually too narrow, so it needn't be nearer the real one than the gap without."], "caution": "Some of these results are doubtful; see the notes after them.", "values": {"filled_shells": {"Cs 5p": {"electrons_per_atom": 6.0, "centre_eV": -9.69, "lower_mark_eV": -9.9, "upper_mark_eV": -9.3}, "Au 5d": {"electrons_per_atom": 9.9, "centre_eV": -3.4, "lower_mark_eV": -4.2, "upper_mark_eV": -3.0}, "Hg 5d": {"electrons_per_atom": 10.0, "centre_eV": -7.03, "lower_mark_eV": -7.4, "upper_mark_eV": -6.4}, "Cl 3p": {"electrons_per_atom": 5.8, "centre_eV": -4.17, "lower_mark_eV": -4.4, "upper_mark_eV": -4.0}}, "shares_within_0.3_eV_of_the_valence_band_top_percent": {"Au 5d": 18, "the rest": 82}, "shares_within_0.3_eV_of_the_conduction_band_bottom_percent": {"Au 5d": 2, "Cl 3p": 1, "the rest": 97}, "shares_of_the_highest_filled_state_percent": {"Au 5d": 20, "the rest": 79}, "shares_of_the_lowest_empty_state_percent": {"Au 5d": 2, "Cl 3p": 1, "the rest": 97}}, "structure": {"origin_choice": 2, "cell": {"a": 4.909, "c": 15.456}, "sites": [["Cs", "2c", 0.25, 0.25, 0.1807], ["Cs", "2c", 0.25, 0.25, 0.6201], ["Au", "2c", 0.25, 0.25, 0.8869], ["Hg", "2a", 0.75, 0.25, 0], ["Cl", "2c", 0.25, 0.25, 0.3992]], "relaxed_in": "r²SCAN+rVV10", "starting_structure": "a calculated one from the Alexandria database"}, "ground_state": {"method": "r²SCAN+rVV10", "program": "our DFT code", "energy_above_hull_meV_per_atom": 51, "magnetic_order": "none"}, "notes_on_the_results": {"notes": ["The highest energy at which Cs 5p holds most of the states is −9.35 eV, and the next band begins 1.80 eV above that.", "The rest of the states lies in shells that aren't named, such as most elements' outer s, or in no orbital, as between the atoms. At the valence-band top and conduction-band bottom it is so large that the named shells are a poor description. Most metals' empty p shells aren't projected on, so their neighbours' counts and shares take in part of that weight."]}, "run_times": {"this_property": ["Our DFT code, r²SCAN+rVV10 single point with density of states (10 atoms, 108 k-points, 484-point k-mesh for the density of states): 33 s on 16 vCPUs (Intel Xeon)."]}}